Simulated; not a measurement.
{"formula": "YAl3C3", "space_group": "P6_3/mmc", "property": "pair of antisites", "of": {"defect": "Al and Y on each other's sites", "charge": 0}, "method": {"name": "r²SCAN supercell, relaxed in a fixed cell", "program": "dft", "known_error": "It wasn't checked against measurement; in our tests larger cells changed it by up to 0.52 eV, and may change it by more where the two atoms aren't neighbours or leave their sites."}, "notes": ["Two nearby atoms of unlike elements, from among Al and Y, were exchanged in a supercell of 126 atoms that repeats every 10.3 Å, and all atoms were relaxed in the fixed cell.", "Only the neutral defect was calculated, though in a crystal with a gap a charged one may cost less.", "An element's sites are numbered in the order in which the structure lists them.", "The remaining notes are on the crystal's structure and ground state.", "In an intermetallic compound, boride, carbide or silicide of a transition metal, the gap in r²SCAN can be too wide as well as too narrow."], "structure": {"cell": {"a": 3.421, "c": 17.275}, "sites": [["Y", "2a", 0, 0, 0], ["Al", "2c", "1/3", "2/3", 0.25], ["Al", "4f", "1/3", "2/3", 0.6342], ["C", "2d", "1/3", "2/3", 0.75], ["C", "4f", "1/3", "2/3", 0.0935]], "relaxed_in": "r²SCAN", "starting_structure": "a calculated one from the Materials Project"}, "values": {"energy_to_exchange_two_nearby_atoms_eV": 3.96}, "ground_state": {"method": "r²SCAN", "program": "dft", "energy_above_hull_meV_per_atom": 0, "magnetic_order": "none"}, "notes_on_the_results": {"notes": ["The cheapest pair is Al1–Y (4.75 Å), whose exchange takes 3.96 eV.", "The mean distance to the atoms that were nearest to each site goes from 1.97 to 2.24 Å with Y on Al1's site (3 C) and from 2.55 to 2.52 Å with Al on Y's site (6 C, which end at 2.19 to 2.84 Å). Those atoms are each site's nearest before the swap, and needn't be so afterwards.", "The crystal's gap in r²SCAN is 0.22 eV, and the swap leaves no level deep in it, and no free electrons or holes.", "The swap is set against the supercell relaxed without it, which lies 0.16 eV under the undistorted crystal. A learned potential (PET-OMat) gave DFT its first guesses. It finds the crystal itself ready to distort, as DFT does, so it didn't look for other minima, and one may be lower. Also relaxed: Al2–Y (3.05 Å), 0.16 eV higher."]}, "run_times": {"this_property": ["The learned potential PET-OMat, relaxations of a supercell with an antisite pair (126 atoms, 2 defect positions): 1.9 min on 16 vCPUs (Intel Xeon).", "r²SCAN relaxation in a fixed cell, 3 runs (126 atoms, 18 k-points): from 1.9 min (7 steps) to 2.0 min (8 steps) on 16 vCPUs (AMD EPYC), summing to 6.0 min.", "r²SCAN single point, 6 runs (126 atoms): from 1.8 min to 2.4 min (both of those: 18 k-points, spin-polarised) on 16 vCPUs (AMD EPYC), summing to 13 min.", "r²SCAN single point, 2 runs (14 atoms): 6 s (162 k-points) and 9 s (432 k-points) on 4 vCPUs (AMD EPYC).", "Together these used 5.5 vCPU-hours.", "Its runs, timed or not, include those on the perfect crystal."]}}